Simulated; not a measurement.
{"formula": "Lu6Ni2Sn", "space_group": "Immm", "property": "relaxed structure and formation energy", "method": {"name": "r²SCAN", "program": "dft", "known_error": "On alloys and other crystals with few anions or none in our tests, it missed measured formation enthalpies by 0.05 eV per atom and volumes by 1.5% on average. Its competing phases and elements may have used any of our builds. Put on one zero, their energies agreed within 0.13 meV per atom in nine of ten, but about one magnetic run in fifty ended in another state."}, "notes": ["The values with spin–orbit coupling rest on a further run, with no atom moved. All the others leave it out.", "The hull is built from a list of measured and predicted phases of these elements, in the same method. Most of those were relaxed by a learned potential and then loosely by DFT, which in a few left the potential's cell as it was.", "In our tests the cohesive energies of 22 transition metals missed by 0.4 eV per atom on average, and a compound carries its elements' errors in proportion.", "The states at the Fermi level are averaged over about 0.1 eV.", "A label such as Lu1 counts that element's sites, in the structure's order.", "The formation energy is relative to hcp Lu (ferromagnetic in r²SCAN, unlike the real metal; the moments lower that metal by about 25 meV per Lu atom), ferromagnetic fcc Ni and grey Sn.", "Our list of phases has no other structure of this formula, so none was compared.", "r²SCAN puts grey tin, the reference for Sn, about 0.1 eV per atom too far below white tin, the metal (against the real difference in Mehl et al., arXiv:2010.07168). So a metal's formation energy can be about 0.1 eV too high for each Sn atom, as our fit to measured intermetallics also finds, with a wide scatter. That changes its energy above the hull only where elemental Sn is a competing phase."], "structure": {"cell": {"a": 9.13, "b": 9.361, "c": 9.823}, "sites": [["Lu", "8l", 0, 0.2911, 0.2323], ["Lu", "8m", 0.194, 0, 0.1748], ["Lu", "8n", 0.2921, 0.3169, 0], ["Ni", "4g", 0, 0.1456, 0], ["Ni", "4i", 0, 0, 0.3754], ["Sn", "2b", 0, 0.5, 0.5], ["Sn", "2d", 0.5, 0, 0.5]], "relaxed_in": "r²SCAN", "before_relaxation": {"source": "a measured one from the Crystallography Open Database", "space_group": "Immm", "cell": {"a": 9.141, "b": 9.279, "c": 9.71}, "sites": [["Lu", "8l", 0, 0.303, 0.229], ["Lu", "8m", 0.209, 0, 0.169], ["Lu", "8n", 0.289, 0.329, 0], ["Ni", "4g", 0, 0.153, 0], ["Ni", "4i", 0, 0, 0.363], ["Sn", "2b", 0, 0.5, 0.5], ["Sn", "2d", 0.5, 0, 0.5]]}}, "values": {"formation_energy_eV_per_atom": -0.429, "energy_above_hull_meV_per_atom": 21, "cohesive_energy_eV_per_atom": 4.71, "band_gap_eV": 0.0, "states_at_fermi_level_per_eV_per_atom": 0.65, "unenhanced_sommerfeld_coefficient_mJ_per_K2_per_mol_of_atoms": 1.52, "density_g_per_cm3": 10.17, "volume_Å3_per_atom": 23.32, "magnetic_order": "none", "formation_energy_with_spin_orbit_eV_per_atom": -0.433, "band_gap_with_spin_orbit_eV": 0.0, "states_at_fermi_level_with_spin_orbit_per_eV_per_atom": 0.65, "dimensions_of_bonding": 3, "is_polar": false, "nearest_neighbours_Å": {"Ni–Ni": 2.45, "Lu–Ni": 2.65, "Lu–Sn": 3.0}, "neighbours": {"Lu1": "2 Ni at 2.66 and 3.07 Å, 2 Sn at 3.00 and 3.28 Å and 8 Lu at 3.30 to 3.53 Å", "Lu2": "3 Ni (1 at 2.65 and 2 at 2.82 Å), 1 Sn at 3.28 Å and 10 Lu at 3.30 to 3.63 Å", "Lu3": "3 Ni (2 at 2.84 and 1 at 3.11 Å), 2 Sn at 3.17 and 3.52 Å and 9 Lu at 3.40 to 3.63 Å", "Ni1": "8 Lu (2 at 2.66, 4 at 2.82 and 2 at 3.11 Å), 1 Ni at 2.73 Å and 1 Sn at 3.32 Å", "Ni2": "1 Ni at 2.45 Å and 8 Lu (2 at 2.65, 4 at 2.84 and 2 at 3.07 Å)", "Sn1": "12 Lu (8 at 3.28 and 4 at 3.52 Å) [icosahedron]", "Sn2": "8 Lu (4 at 3.00 and 4 at 3.17 Å) and 2 Ni at 3.32 Å"}, "lowest_mixture_of_other_formulas": [{"formula": "Lu12Ni5Sn", "space_group": "Immm", "share_of_atoms": 0.8, "formation_energy_eV_per_atom": -0.398, "structure_is_by_analogy": true}, {"formula": "Lu5Sn3", "space_group": "P6_3/mcm", "share_of_atoms": 0.178, "formation_energy_eV_per_atom": -0.742, "structure_is_from": "the Materials Project"}, {"formula": "Lu", "share_of_atoms": 0.022}], "energy_above_that_mixture_meV_per_atom": 21}, "measured": ["Measured at an unlisted temperature: a = 9.141 Å, b = 9.279 Å and c = 9.710 Å (Ukrains'kii Fizichnii Zhurnal (Ukrainian Edition) 29, 1342, 1984; COD 1522896). The relaxed volume is 1.9% larger. In the measured cell, the relaxed fractional coordinates put every atom within 0.15 Å of its measured place. One Ni atom's nearest Ni in the measured crystal lies at 2.66 Å, and in the relaxed one those two lie 2.45 Å apart. One Lu atom's nearest Sn in the measured crystal lies at 3.13 Å, and in the relaxed one those two lie 3.28 Å apart. Either the calculation or the measurement may be at fault, since published coordinates are often much less sure than the cell.", "Measured: volume 22.88 Å³/atom (diffraction)."], "notes_on_the_results": {"notes": ["DFT reaches this structure both by itself and after a learned potential has taken the relaxation's first steps. No distortion of lower symmetry was looked for, except any that an order of spins or orbitals brings, so the crystal may be unstable against one.", "The relaxed crystal is itself among the listed phases, one from the Materials Project, and the Materials Project or the COD lists a sample in its space group.", "No lower state came from starting with parallel or opposed spins. The first, coarse run had moments, which died in the relaxation."]}, "run_times": {"relaxation_and_ground_state": ["r²SCAN single point, 3 runs (18 atoms): from 59 s (96 k-points, light settings) to 1.8 min (3×3×3 k-mesh, spin-polarised) on 4 vCPUs (Intel Xeon), summing to 4.3 min.", "r²SCAN single point, 10 runs (18 atoms): from 22 s to 1.8 min (both of those: 96 k-points, spin-polarised, light settings) on 16 vCPUs, summing to 7.8 min.", "r²SCAN relaxation, 2 runs (18 atoms): 24 s (32 k-points, 5 steps) and 70 s (96 k-points, spin-polarised, 6 steps) on 16 vCPUs.", "r²SCAN single point with band energies (18 atoms, 108 k-points, bands at 107 k-points): 25 s on 16 vCPUs (AMD EPYC).", "r²SCAN single point with density of states (18 atoms, 45 k-points, 360-point k-mesh for the density of states): 14 s on 16 vCPUs (AMD EPYC).", "r²SCAN+SOC single point with density of states (18 atoms, 45 k-points, 360-point k-mesh for the density of states): 74 s on 16 vCPUs (AMD EPYC).", "Together these used 3.3 vCPU-hours."]}}